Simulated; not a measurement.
{"formula": "Au3AlSn", "space_group": "C2/m", "property": "Mössbauer parameters", "of": {"nucleus": "119Sn"}, "method": {"name": "r²SCAN", "program": "dft", "known_error": "In our tests its isomer shifts missed 27 measured ones by 0.12 mm/s on average, and its splittings were typically a quarter off, and too large for tin(II)."}, "notes": ["The parameters are for atoms at rest. Velocities are for the γ ray of 23.87 keV. The splitting has the sign of eQVzz, for the excited level's tabulated quadrupole moment Q of −132 mb (Stone, IAEA, INDC(NDS)-0833, 2021).", "The isomer shift is against CaSnO₃ or SnO₂, from the density at the nucleus by a straight line that is fitted to the measured shifts of 27 sites. How well it ranks similar crystals hasn't been tested.", "Spin–orbit coupling is left out, which can move the gradients at and beside Au and Sn. In our tests it moved some heavy elements' by next to nothing, and Bi's in Bi₂Se₃ by over half."], "values": {"sites": {"Sn": {"isomer_shift_mm_per_s": 2.32, "quadrupole_splitting_mm_per_s": 0.39, "Vzz_1e21_V_per_m2": -4.73, "asymmetry": 0.11, "Vzz_axis": "at 20° to its shortest bond (to Au)"}}}, "structure": {"cell": {"a": 15.654, "b": 4.043, "c": 6.78, "beta": 98.95}, "sites": [["Au", "4i", 0.0282, 0, 0.3129], ["Au", "4i", 0.1591, 0, 0.6655], ["Au", "4i", 0.315, 0, 0.0205], ["Al", "4i", 0.0877, 0, 0.9884], ["Sn", "4i", 0.3374, 0, 0.6199]], "relaxed_in": "r²SCAN", "starting_structure": "a calculated one from the Alexandria database"}, "ground_state": {"method": "r²SCAN", "program": "dft", "energy_above_hull_meV_per_atom": 78, "magnetic_order": "none"}, "notes_on_the_results": {"notes": ["By Löwdin's projections, Sn's valence shell holds 1.67 s and 2.62 p electrons, of which the p orbital along the axis of Vzz holds 0.95 electrons, and the two across it 0.84 each on average. These counts move charge from anions to cations, so they compare only between sites with like neighbours, and to about 0.03 electron. In our tests an imbalance of under 0.2 electron followed the gradient poorly. In a few test crystals an s electron was worth about +3.6 mm/s of shift, and a p electron −0.4."]}, "run_times": {"this_property": ["r²SCAN single point with electric field gradients, 2 runs (10 atoms): 18 s (960 k-points) and 58 s (1,920 k-points) on 16 vCPUs.", "r²SCAN single point (10 atoms, 480 k-points): 19 s on 16 vCPUs (AMD EPYC).", "Together these used 25 vCPU-minutes."]}}